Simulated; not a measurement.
{"formula": "MnPd3Te8", "space_group": "C2/m", "property": "altermagnetism and spin splitting", "method": {"name": "r²SCAN+rVV10", "program": "dft", "known_error": "Its classing of a given order agreed with a second analysis for all 137 antiferromagnets in our tests, so it is as sure as the calculated order and structure."}, "notes": ["The values leave out spin–orbit coupling.", "The remaining notes are on the crystal's structure and ground state.", "r²SCAN+rVV10 can give a metal moments that are too large, or that the real one lacks, and can choose the wrong order."], "caution": "The crystal's structure or ground state is in some doubt; see the notes after the results.", "values": {"is_altermagnet": false, "largest_spin_moment_within_a_sphere_μB": 3.72}, "structure": {"cell": {"a": 10.589, "b": 8.085, "c": 8.764, "beta": 127.1}, "sites": [["Mn", "2a", 0, 0, 0], ["Pd", "2b", 0, 0.5, 0], ["Pd", "4f", 0.25, 0.25, 0.5], ["Te", "4i", 0.0387, 0, 0.3369], ["Te", "4i", 0.4634, 0, 0.6655], ["Te", "8j", 0.2158, 0.2506, 0.1661]], "relaxed_in": "r²SCAN+rVV10", "starting_structure": "a calculated one from the Alexandria database"}, "ground_state": {"method": "r²SCAN+rVV10", "program": "dft", "energy_above_hull_meV_per_atom": 18, "magnetic_order": "antiferromagnetic", "kind_of_order_is_decided_in_this_method": false}, "notes_on_the_results": {"notes": ["In the calculated order, spins are opposed in all of the Mn–Mn pairs at 6.66 Å and in 2/3 at 8.08 Å. The real crystal's pattern can be another.", "It isn't an altermagnet, since a translation takes one spin's atoms to the other's, which makes the two spins' bands the same at every k-point. None of the orders that were searched is one.", "The remaining notes are on the crystal's structure and ground state.", "The magnetic order is undecided, since the lowest states are too close to rank with confidence."]}}